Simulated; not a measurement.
{"formula": "HfZrAuIn", "space_group": "P4mm", "property": "Bader charges", "method": {"name": "r²SCAN, with Bader's analysis of the density", "program": "our DFT code", "known_error": "In our tests on over 100 crystals, our DFT code's and VASP's mean charges of an element differed by 0.01 e in the median, and by about 0.3 e at most, in perchlorates, where our DFT code's match a calculation with all the electrons."}, "notes": ["A Bader charge is not an oxidation state: in a salt it's usually smaller, and in an alloy it also counts how the atoms share the space.", "Our own script averages the atoms' charges, and gives any maximum of the density on a bond between two like atoms of a non-metal or metalloid to those atoms.", "Electrons between the atoms, as in an electride, count as an atom's unless the density has a maximum there.", "The values leave out spin–orbit coupling."], "structure": {"cell": {"a": 3.122, "c": 8.387}, "sites": [["Hf", "1a", 0, 0, 0], ["Zr", "1a", 0, 0, 0.4704], ["Au", "1b", 0.5, 0.5, 0.2291], ["In", "1b", 0.5, 0.5, 0.7367]], "relaxed_in": "r²SCAN", "starting_structure": "a calculated one from the Alexandria database"}, "values": {"mean_charges_e": {"Hf": 1.17, "Zr": 1.13, "Au": -1.45, "In": -0.86}, "mean_basin_volumes_Å3": {"Hf": 16.4, "Zr": 16.7, "Au": 23.9, "In": 24.8}}, "ground_state": {"method": "r²SCAN", "program": "our DFT code", "energy_above_hull_meV_per_atom": 84, "magnetic_order": "none"}, "run_times": {"this_property": ["Our DFT code, r²SCAN single point with Bader charges (4 atoms, 2,560 k-points): 33 s on 4 vCPUs (AMD EPYC)."]}}